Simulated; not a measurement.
{"fragment": "HI", "formula": "HI", "face": "HfN(100)", "about": "Part of a network of reactions for the thermal atomic layer deposition of HfN on itself. The slab was cut from the crystal at rev-vdW-DF2's lattice (a = 4.529 Å), and is 6.9 Å thick, with its lowest 50% of atoms held and Hf and N outermost. In rev-vdW-DF2 it had the lowest surface energy of 6 endings with the film's own formula, of 6 low-index faces that aren't polar, each in its smallest cell. In rev-vdW-DF2's tests of this slab with Cl, CO and an adatom, a finer k-mesh than the energies' moved an energy of adsorption by up to 0.02 eV (1.1%), a wider cell (where the site was the same) by 0.01 eV (0.6%), and more held layers by 0.07 eV (3.0%), where the percentages are of those energies' mean size. Its low work function can bring the program's warning of density in the vacuum, but 7.5 Å more vacuum moved the energies of NH₃, NH₂ and Br by at most 0.001 eV (0.1% of their binding). Vibrations are taken on a rigid slab, so by the reduced mass the stretch of a bond to one of its N, other than H's, can be a quarter or more too low.", "method": "Plane-wave PAW DFT. rev-vdW-DF2 made the structures and vibrations, from starts that learned potentials proposed, and r²SCAN+rVV10, optB88-vdW and RPBE are single points on those structures. optB88-vdW is close kin to rev-vdW-DF2, so their agreement shows little, and RPBE has no dispersion, so it binds large fragments too weakly. A star marks what is adsorbed. Each fragment is alone in its cell on a clean face, where a film that grows is crowded and rough. Energies are electronic, with no zero-point energy unless they say so. The slab is Hf40N40, with its lowest 40 atoms held, in a cell of 1.03 nm² by 25 Å, with a dipole correction. Its k-mesh is 2×2 shifted for structures and 3×3 for energies, which are extrapolated from a Gaussian smearing of 0.2 eV. Each energy had a search for lower electronic states. rev-vdW-DF2's also tested for a magnet, and the other methods have spin only where it found one. Free molecules and solids were relaxed in rev-vdW-DF2 too, in cells and meshes of their own, and each method has one cutoff for them and the slab. Atoms count as bonded within 1.22 times the sum of their covalent radii plus 0.1 Å, and hollows of different stacking aren't told apart. Wavenumbers are with the slab held still, so by the reduced mass the stretch of a bond to one of its atoms is too low, by up to about half where that atom is much the lighter.", "search": "The learned potential PET-MAD relaxed 32 starts, which were made by docking it at random sites. It then tried 16 changes to the lowest. Another learned potential relaxed 48 more starts. DFT relaxed 3 of the proposed structures.", "known_errors": ["Against 9 binding energies of H, O and small molecules on Ru, Rh and Ir, derived from measurements, the mean absolute error was 0.33 eV (29% of the mean size) in rev-vdW-DF2, 0.49 (43%) in r²SCAN+rVV10, 0.33 (29%) in optB88-vdW and 0.29 (25%) in RPBE. In rev-vdW-DF2, all of them were too strong. RPBE's error is mostly that of NH₃ and two alkanes, which it binds too weakly or not at all. In rev-vdW-DF2, 7 differences between them of over 0.2 eV (0.61 on average) were 25% off, and 100% had the right sign. So rev-vdW-DF2 missed our pass mark (0.2 eV and 25%, with differences under 50% off and 85% right in sign). Trends between faces are barely tested. No measured case had a halogen, a precursor or a large ligand, or was on Mo or a compound.", "A random 75 early fragments were searched again, about three times as hard and from another seed. In rev-vdW-DF2 that found a state over 0.1 eV lower (3% of a mean formation energy) in 6 of them, by at most 0.8 eV. The larger ones among them had had about 50 to 65 starts on PET-MAD, where later ones have 112."], "first_starts_that_became_something_else_on_PET-MAD": {"H* + I*": 21}, "outcome": "No minimum was found in which it stays whole. In rev-vdW-DF2 the lowest of its starts relaxed to H* + I*.", "run_times": ["a search for a fragment's poses with the learned potential PET-MAD (82 atoms): 87 s on 16 vCPUs (AMD EPYC).", "relaxations with a learned potential, and not DFT (82 atoms): 6 s on one shared H100.", "rev-vdW-DF2 relaxation of a slab, 4 runs (80 to 82 atoms): 41 to 402 s each on 16 vCPUs (AMD EPYC).", "rev-vdW-DF2 single point on a slab, with a search for lower electronic states, 2 runs (80 atoms): 50 to 641 s each on 16 vCPUs (AMD EPYC, Intel Xeon).", "r²SCAN+rVV10 single point on a slab, with a search for lower electronic states (80 atoms): 185 s on 16 vCPUs (AMD EPYC).", "optB88-vdW single point on a slab, with a search for lower electronic states (80 atoms): 68 s on 16 vCPUs (AMD EPYC).", "RPBE single point on a slab, with a search for lower electronic states (80 atoms): 60 s on 16 vCPUs (AMD EPYC)."]}